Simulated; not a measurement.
{"formula": "K2UMoO6", "space_group": "I4/mmm", "property": "electric field gradients and quadrupole couplings", "method": {"name": "r²SCAN+U (U = 1 eV on uranium and 2.7 eV on Mo)", "program": "dft", "known_error": "In our tests on 74 crystals, none a known magnet or with a U, 83 quadrupole couplings lay typically 10% from the measured ones, but small ones can be far off, and in four salts with nearly degenerate d orbitals Fe's Mössbauer splittings were mostly 1.6 to 3 times too large."}, "notes": ["The gradients are for atoms at rest. Vzz is the tensor's principal value of largest size. A coupling is the size of eQVzz/h, for the isotope's tabulated quadrupole moment Q (Stone, IAEA, INDC(NDS)-0833, 2021). A site's number counts its element's sites in the structure's order.", "Spin–orbit coupling is left out, which can move the gradients at and beside U. In our tests it moved some heavy elements' by next to nothing, and Bi's in Bi₂Se₃ by over half.", "The gradients are those of the magnetic state, whose order, uneven filling of the orbitals or slight distortion can give a site a gradient or an asymmetry that the structure's symmetry forbids. Where it makes a site's atoms differ, the largest is given. An NQR line leaves out the hyperfine field of that order, which would split it.", "The remaining notes are on the crystal's structure and ground state.", "The gap in r²SCAN+U may be too narrow, but a U on Mo or W can also open a gap in a crystal that is really a metal.", "r²SCAN+U can choose the wrong magnetic order, or give one to a crystal that really has none.", "With a U, an order of the d orbitals can distort a crystal far more than it really does."], "caution": "Some of these results are doubtful; see the notes after them.", "values": {"sites": {"K": {"Vzz_1e21_V_per_m2": 0.152, "asymmetry": 0.0, "Vzz_axis": "along c", "isotope": "39K", "quadrupole_coupling_size_MHz": 0.221, "highest_NQR_line_MHz": 0.111}, "U": {"Vzz_1e21_V_per_m2": null}, "Mo": {"Vzz_1e21_V_per_m2": -7.17, "asymmetry": 0.0, "isotope": "95Mo", "quadrupole_coupling_size_MHz": 3.81, "highest_NQR_line_MHz": 1.14}, "O1": {"Vzz_1e21_V_per_m2": 4.41, "asymmetry": 0.0, "isotope": "17O", "quadrupole_coupling_size_MHz": 2.73, "highest_NQR_line_MHz": 0.818}, "O2": {"Vzz_1e21_V_per_m2": 3.39, "asymmetry": 0.82, "isotope": "17O", "quadrupole_coupling_size_MHz": 2.1, "highest_NQR_line_MHz": 0.573}}}, "structure": {"cell": {"a": 5.83, "c": 8.268}, "sites": [["K", "4d", 0, 0.5, 0.25], ["U", "2a", 0, 0, 0], ["Mo", "2b", 0, 0, 0.5], ["O", "4e", 0, 0, 0.246], ["O", "8h", 0.2572, 0.2572, 0]], "relaxed_in": "r²SCAN+U (U = 1 eV on uranium and 2.7 eV on Mo)", "starting_structure": "a calculated one from the Alexandria database"}, "ground_state": {"method": "r²SCAN+U", "program": "dft", "energy_above_hull_meV_per_atom": 77, "magnetic_order": "antiferromagnetic"}, "notes_on_the_results": {"notes": ["In 10²¹ V/m², Vzz comes out as −3.52 (asymmetry 0.01) at U. That isn't given as a value, since the f shell may be partly filled, and this calculation can't be relied on for which of its orbitals are filled.", "Where the asymmetry is near 1, Vzz's sign and axis say little.", "The remaining notes are on the crystal's structure and ground state.", "The crystal's structure is within 0.1 Å of space group Fm-3m.", "The crystal's relaxation began in space group Fm-3m with 10 atoms in the primitive cell, and didn't keep that symmetry.", "The electrons with a U may settle in several states, and this is the lowest that a search found in this cell."]}, "run_times": {"this_property": ["r²SCAN+U single point with electric field gradients (20 atoms, 150 k-points, spin-polarised): 88 s on 16 vCPUs (Intel Xeon)."]}}